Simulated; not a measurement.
{"formula": "Ra3In2UO9", "space_group": "P-3m1", "property": "refractive index and optical absorption", "method": {"name": "r²SCAN by independent particles, moved to HSE06's gap, without excitons, local fields, phonons or spin–orbit coupling", "program": "dft", "known_error": "In our tests on 54 crystals with direct gaps over 1.2 eV, it missed the refractive index measured below the gap by 3% on average, while Abbe numbers were about a quarter too high, and absorption near the edge was often only half the measured."}, "notes": ["With an empty 5f shell, the real absorption can begin far under HSE06's gap. UO₃'s begins about 1 eV under it (Wei et al., Chem. Sci. 16, 6744, 2025), and uranyl salts absorb from 2.5 eV (Skrodzki et al., Sci. Rep. 8, 11629, 2018), though our HSE06 gives UO₂F₂ a gap of 5.0 eV. If p, d or f levels of uranium form a band edge, spin–orbit coupling mixes them, which can brighten a weak or forbidden transition, though not one that parity forbids. r²SCAN misplaces the f levels of uranium, so the transitions from or to them are unreliable.", "The onsets share the error of HSE06's gap. In our three tests on gaps that end in an empty f level, HSE06 without spin–orbit coupling lay 0 to 1.1 eV above the measured optical gap.", "The remaining notes are on the crystal's structure and ground state.", "Nearly all the compounds of Ra from which the hull is built are copies of like elements' compounds, so a missing competing phase is likelier than usual.", "Where empty 5f levels set the gap, that in r²SCAN can be far narrower than a hybrid functional's, and we haven't tested it against measurement.", "With spin–orbit coupling a gap in r²SCAN is usually too narrow, so it needn't be nearer the real one than the gap without."], "caution": "Some of these results are doubtful; see the notes after them.", "structure": {"cell": {"a": 6.079, "c": 7.478}, "sites": [["Ra", "1a", 0, 0, 0], ["Ra", "2d", "1/3", "2/3", 0.3096], ["In", "2d", "1/3", "2/3", 0.8408], ["U", "1b", 0, 0, 0.5], ["O", "3e", 0.5, 0, 0], ["O", "6i", 0.1622, 0.8378, 0.6604]], "relaxed_in": "r²SCAN", "starting_structure": "a guess, made by putting other elements into another crystal's structure, with its cell estimated from like compounds, by learned potentials and a fit to DFT's volumes"}, "values": {"refractive_index_at_long_wavelengths": 2.03, "electronic_permittivity": 4.14, "refractive_index_at_589_nm": 2.08, "refractive_index_at_589_nm_by_polarisation": {"across c": 2.08, "along c": 2.09}, "birefringence_at_long_wavelengths": 0.013, "birefringence_at_589_nm": 0.015, "abbe_number": 29, "onset_of_direct_absorption_at_1_per_μm_eV": 3.89, "onset_above_band_gap_eV": 0.77, "onset_of_direct_absorption_at_10_per_μm_eV": 4.65, "direct_absorption_at_589_nm_per_μm": 0, "efficiency_of_an_ideal_solar_cell_0.5_μm_thick_by_direct_absorption_percent": 1.0}, "ground_state": {"method": "r²SCAN", "program": "dft", "energy_above_hull_meV_per_atom": 0, "magnetic_order": "none"}, "notes_on_the_results": {"notes": ["Every transition is moved up by 1.53 eV, which makes the least direct gap 3.17 eV, as in HSE06. The band gap in HSE06 is 3.13 eV, and without phonons nothing is absorbed between the two.", "The transition across r²SCAN's least direct gap, at A, is weak: its Kane energy 2|p|²/m is 0.02 eV, as a mean over polarisations (0.03 across c and 0.00 along c). That is summed over the 2 transitions within about 0.03 eV of the lowest. The first transition at that point whose mean Kane energy is 1 eV or more lies 0.98 eV higher.", "Direct absorption that is under 1 per μm, but can still matter in a thick piece, begins at the least direct gap of 3.17 eV.", "The polarisations' onsets lie close together: their spread, from where one reaches 1 per μm to where all do, is 0.06 eV.", "Up to 10 eV, the mean ε₂, smoothed by 0.1 eV, has 5 peaks, of which the lowest in energy and the most prominent are 1.4 at 4.8 eV, 2.6 at 5.3 eV, 4.0 at 7.1 eV and 3.9 at 8.6 eV.", "Sunlight (AM1.5G) offers 1.3 mA/cm² above the band gap of 3.13 eV, of which a film 500 nm thick on a mirror, with no reflection at its front, absorbs 0.4. With only the radiative loss of a perfect absorber with that gap, a film's efficiency would be 1.0%.", "Spin–orbit coupling, which is left out, narrows the least direct gap by 0.18 eV, and may move the onsets by as much."]}, "run_times": {"this_property": ["HSE06 single point with band energies (15 atoms, 36 k-points, bands at 3 k-points): 1.8 min on 16 vCPUs (AMD EPYC).", "r²SCAN single point with independent-particle optics, 2 runs (15 atoms, 100 k-points): 33 s (1 k-point for the optics, 50 empty bands) and 25 min (77 empty bands, k·p interpolation between the k-points) on 4 vCPUs (Intel Xeon).", "Together these used 2.2 vCPU-hours."]}}